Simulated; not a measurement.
{"formula": "AgNiTe2", "space_group": "R-3m", "property": "Bader charges", "method": {"name": "r²SCAN, with Bader's analysis of the density", "program": "our DFT code", "known_error": "In our tests on over 100 crystals, our DFT code's and VASP's mean charges of an element differed by 0.01 e in the median, and by about 0.3 e at most, in perchlorates, where our DFT code's match a calculation with all the electrons."}, "notes": ["A Bader charge is not an oxidation state: in a salt it's usually smaller, and in an alloy it also counts how the atoms share the space.", "Our own script averages the atoms' charges, and gives any maximum of the density on a bond between two like atoms of a non-metal or metalloid to those atoms.", "Electrons between the atoms, as in an electride, count as an atom's unless the density has a maximum there.", "The values leave out spin–orbit coupling."], "caution": "The crystal's structure or ground state is in some doubt; see the notes after the results.", "values": {"mean_charges_e": {"Ag": 0.2, "Ni": 0.2, "Te": -0.2}, "mean_basin_volumes_Å3": {"Ag": 20.5, "Ni": 12.6, "Te": 27.1}}, "structure": {"cell": {"a": 3.831, "c": 20.59}, "sites": [["Ag", "3a", 0, 0, 0], ["Ni", "3b", 0, 0, 0.5], ["Te", "6c", 0, 0, 0.2359]], "relaxed_in": "r²SCAN", "starting_structure": "a calculated one from the Alexandria database"}, "ground_state": {"method": "r²SCAN", "program": "our DFT code", "energy_above_hull_meV_per_atom": 88, "magnetic_order": "ferromagnetic", "kind_of_order_is_decided_in_this_method": false}, "notes_on_the_results": {"notes": ["The remaining notes are on the crystal's structure and ground state.", "The magnetic order is undecided, since the lowest states are too close to rank with confidence. DFT often gives a metal weak moments that the real one lacks, so this one's may not be real."]}, "run_times": {"this_property": ["Our DFT code, r²SCAN single point with Bader charges (4 atoms, 3,136 k-points, spin-polarised): 39 s on 16 vCPUs (Intel Xeon)."]}}